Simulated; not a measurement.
{"formula": "Y5Pd2In", "space_group": "I4/mcm", "property": "orbital make-up of the electronic states", "method": {"name": "r²SCAN, with Löwdin's projections of the states", "program": "our DFT code", "known_error": "In our tests on 61 crystals, our DFT code and VASP agreed within 0.05 eV on a centre and 1 point on a share nine times in ten, but another choice of orbitals often changes a share by 10 to 60% of itself, and typically moves a centre by 0.1 eV, or by 0.3 for an early metal's d and 0.7 for a metal's p."}, "notes": ["Our DFT code projects the states on free atoms' orbitals, made orthogonal by Löwdin's method, and our own script averages over energy, so counts and shares are approximate.", "A shell's centre is the mean energy of the middle 80% of its filled states, over all its element's atoms, and its marks are the means around their 10% and 90% points. Its count includes its share of the bonds, so a formally empty shell has one too.", "Energies are from the Fermi level, and states are counted down to −12 eV, or −17 for Y 4d, In 5s and In 5p. A shell may have gaps between its marks, so its centre is a mean and needn't be a level. Weight in a distant band can pull a mark far out, and the centre too.", "Densities of states are of both spins, and are converged to about 5%, except beside narrow peaks and in dips. Those at the Fermi level are averaged over about 0.1 eV, so beside a steep edge they take in its tail.", "The rest of the states lies in shells that aren't named, such as most elements' outer s, or in no orbital, as between the atoms. Most metals' empty p shells aren't projected on, so their neighbours' counts and shares take in part of that weight.", "The d shell of Y is wide enough to take in part of the neighbours' states, so its weight in the filled states and at the Fermi level can be too high.", "These states are calculated without spin–orbit coupling, which would split In 5p."], "caution": "The crystal's structure or ground state is in some doubt; see the notes after the results.", "values": {"filled_shells": {"Y 4d": {"electrons_per_atom": 1.9, "centre_eV": -1.71, "lower_mark_eV": -4.1, "upper_mark_eV": -0.2}, "Pd 4d": {"electrons_per_atom": 9.3, "centre_eV": -3.59, "lower_mark_eV": -4.1, "upper_mark_eV": -2.9}, "In 5s": {"electrons_per_atom": 1.2, "centre_eV": -5.72, "lower_mark_eV": -6.3, "upper_mark_eV": -3.5}, "In 5p": {"electrons_per_atom": 2.8, "centre_eV": -1.57, "lower_mark_eV": -3.4, "upper_mark_eV": -0.4}}, "states_at_the_fermi_level_per_eV_per_atom": 0.95, "mean_states_per_eV_per_atom_in_ranges_from_the_fermi_level": {"−1.5 to 0 eV": 0.7, "−0.3 to 0 eV": 0.95, "0 to 0.3 eV": 1.01, "0 to 1.5 eV": 1.19}, "shares_at_the_fermi_level_percent": {"Y 4d": 75, "In 5p": 8, "Pd 4d": 3, "the rest": 13}, "states_at_the_fermi_level_per_eV_per_atom_of_its_element": {"Y 4d": 1.15, "Pd 4d": 0.13, "In 5s": 0.022, "In 5p": 0.58}}, "structure": {"cell": {"a": 7.845, "c": 13.588}, "sites": [["Y", "4c", 0, 0, 0], ["Y", "16l", 0.1592, 0.6592, 0.1401], ["Pd", "8h", 0.3668, 0.8668, 0], ["In", "4a", 0, 0, 0.25]], "relaxed_in": "r²SCAN", "starting_structure": "a calculated one from the Alexandria database"}, "ground_state": {"method": "r²SCAN", "program": "our DFT code", "energy_above_hull_meV_per_atom": 16, "magnetic_order": "ferromagnetic", "kind_of_order_is_decided_in_this_method": false}, "notes_on_the_results": {"notes": ["Within 1.5 eV of the Fermi level the density of states, per eV and atom and averaged over about 0.1 eV, is highest (1.46) at +1.35 eV. Within 1.5 eV of the Fermi level it is lowest (0.49) at the lower end of that range.", "The remaining notes are on the crystal's structure and ground state.", "The magnetic order is undecided, since a rougher run with opposed spins, which are slight within the atomic spheres, ended near or below parallel spins and wasn't followed up. DFT often gives a metal weak moments that the real one lacks, so this one's may not be real."]}, "run_times": {"this_property": ["Our DFT code, r²SCAN single point with density of states (16 atoms, 6×6×6 k-mesh, 10×10×10 k-mesh for the density of states, spin-polarised): 2.0 min on 16 vCPUs (AMD EPYC)."]}}